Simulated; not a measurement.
{"formula": "Ba3Bi2Sb4", "space_group": "C2/m", "property": "Bader charges", "method": {"name": "r²SCAN+rVV10, with Bader's analysis of the density", "program": "our DFT code", "known_error": "In our tests on over 100 crystals, our DFT code's and VASP's mean charges of an element differed by 0.01 e in the median, and by about 0.3 e at most, in perchlorates, where our DFT code's match a calculation with all the electrons."}, "notes": ["A Bader charge is not an oxidation state: in a salt it's usually smaller, and in an alloy it also counts how the atoms share the space.", "Our own script averages the atoms' charges, and gives any maximum of the density on a bond between two like atoms of a non-metal or metalloid to those atoms.", "Electrons between the atoms, as in an electride, count as an atom's unless the density has a maximum there.", "The values leave out spin–orbit coupling."], "structure": {"cell": {"a": 13.274, "b": 5.131, "c": 10.178, "beta": 105.18}, "sites": [["Ba", "2a", 0, 0, 0], ["Ba", "4i", 0.3371, 0, 0.3311], ["Bi", "4i", 0.3707, 0, 0.7109], ["Sb", "4i", 0.0372, 0, 0.3764], ["Sb", "4i", 0.2929, 0, 0.9673]], "relaxed_in": "r²SCAN+rVV10", "starting_structure": "a calculated one from the Alexandria database"}, "values": {"mean_charges_e": {"Ba": 1.3, "Bi": -0.54, "Sb": -0.71}, "mean_basin_volumes_Å3": {"Ba": 30.4, "Bi": 41.3, "Sb": 40.1}}, "ground_state": {"method": "r²SCAN+rVV10", "program": "our DFT code", "energy_above_hull_meV_per_atom": 93, "magnetic_order": "none"}, "run_times": {"this_property": ["Our DFT code, r²SCAN+rVV10 single point with Bader charges (9 atoms, 288 k-points): 17 s on 16 vCPUs (AMD EPYC)."]}}